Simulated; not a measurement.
{"formula": "LaCoIn5", "space_group": "P4/mmm", "property": "electric field gradients and quadrupole couplings", "method": {"name": "r²SCAN", "program": "dft", "known_error": "In our tests on 74 crystals, none a known magnet or with a U, 83 quadrupole couplings lay typically 10% from the measured ones, but small ones can be far off, and in four salts with nearly degenerate d orbitals Fe's Mössbauer splittings were mostly 1.6 to 3 times too large."}, "notes": ["The gradients are for atoms at rest. Vzz is the tensor's principal value of largest size. A coupling is the size of eQVzz/h, for the isotope's tabulated quadrupole moment Q (Stone, IAEA, INDC(NDS)-0833, 2021). A site's number counts its element's sites in the structure's order.", "Spin–orbit coupling is left out, which can move the gradients at and beside In. In our tests it moved some heavy elements' by next to nothing, and Bi's in Bi₂Se₃ by over half.", "The gradients are those of the magnetic state, whose order, uneven filling of the orbitals or slight distortion can give a site a gradient or an asymmetry that the structure's symmetry forbids. Where it makes a site's atoms differ, the largest is given. An NQR line leaves out the hyperfine field of that order, which would split it.", "The remaining notes are on the crystal's structure and ground state.", "r²SCAN puts the magnetic metals Cr, Fe and Co too low in energy beside many of their compounds, so one that has been made can seem unstable, most of all where that element is among its competing phases."], "caution": "Some of these results are doubtful; see the notes after them.", "structure": {"cell": {"a": 4.645, "c": 7.644}, "sites": [["La", "1a", 0, 0, 0], ["Co", "1b", 0, 0, 0.5], ["In", "1c", 0.5, 0.5, 0], ["In", "4i", 0, 0.5, 0.3124]], "relaxed_in": "r²SCAN", "starting_structure": "a calculated one from the Materials Project"}, "values": {"sites": {"La": {"Vzz_1e21_V_per_m2": 1.55, "asymmetry": 0.0, "isotope": "139La", "quadrupole_coupling_size_MHz": 7.74, "highest_NQR_line_MHz": 1.66}, "Co": {"Vzz_1e21_V_per_m2": -0.51, "asymmetry": 0.0, "isotope": "59Co", "quadrupole_coupling_size_MHz": 5.18, "highest_NQR_line_MHz": 1.11}, "In1": {"Vzz_1e21_V_per_m2": 9.85, "asymmetry": 0.0, "Vzz_axis": "along c", "isotope": "115In", "quadrupole_coupling_size_MHz": 184, "highest_NQR_line_MHz": 30.6}, "In2": {"Vzz_1e21_V_per_m2": 19.6, "asymmetry": 0.37, "Vzz_axis": "at right angles to c", "isotope": "115In", "quadrupole_coupling_size_MHz": 365, "highest_NQR_line_MHz": 60.2}}}, "ground_state": {"method": "r²SCAN", "program": "dft", "energy_above_hull_meV_per_atom": 16, "magnetic_order": "antiferromagnetic"}, "notes_on_the_results": {"notes": ["By Löwdin's projections, In1's p orbital along the axis of Vzz holds 0.59 electrons, and the two across it 0.69 each on average; In2's p orbital along the axis of Vzz holds 0.51 electrons, and the two across it 0.75 each on average. These counts move charge from anions to cations, so they compare only between sites with like neighbours, and to about 0.03 electron. They can explain a change of tens of percent in a gradient, but no smaller one.", "At La and Co, a coarser mesh of k-points may change the gradient by up to a quarter, or by 0.04 × 10²¹ V/m² where it is small.", "The remaining notes are on the crystal's structure and ground state.", "Only some starts reach its moments, and DFT often gives such a metal moments that the real one lacks, so this one's may not be real."]}, "run_times": {"this_property": ["r²SCAN single point with electric field gradients, 2 runs (14 atoms, spin-polarised): 19 s (256 k-points) and 27 s (600 k-points) on 16 vCPUs (AMD EPYC).", "r²SCAN single point (14 atoms, 256 k-points, spin-polarised): 61 s on 16 vCPUs (Intel Xeon).", "Together these used 29 vCPU-minutes."]}}